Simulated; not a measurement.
{"material": "Pd₅B₂ on AlGaSb₂(001)", "family": "metallic compounds on III–V and II–VI semiconductors", "design": {"semiconductor": "AlGaSb2", "face": "(001)", "contact": "Pd5B2"}, "name": "Pd₅B₂ on AlGaSb₂(001)", "semiconductor": "AlGaSb2", "semiconductor_face": "(001)", "contact": "Pd5B2", "contact_structure": "relaxed from COD 1525620", "contact_space_group": "C2/c", "spin": "none, so any magnetic order is left out", "terminating_element": null, "segregated_element": null, "method": "Periodic cells of alternating semiconductor and contact, each with two interfaces and its own orientation of the contact, which takes the strain. The learned potential PET-MAD chose each cell's endings and arrangement. Our DFT code then relaxed all but the semiconductor's middle in r²SCAN (PAW, 480 eV). A barrier joins r²SCAN's Fermi level to the bulk's HSE06 band edges through the electrostatic potential in that middle, with spin–orbit coupling in the valence edge. It and the interface energy are means of the cell's two interfaces. The interface energy is against the bulk semiconductor and the strained contact, whose strain energy is the learned potential's, at the chemical potentials given, which are in the middle of any range that is left free, and against the pure element for any added atoms. That with no reservoir has each cell at the potentials that favour it least, of those that the two crystals allow with the difference between the two mixed elements held as given. A relaxation has settled once its forces are under 0.12 eV/Å and the next step promises under 0.03 eV, or once they are under 0.35 eV/Å and two steps have gained under 0.03 eV.", "check_against_measurements": {"summary": "This method failed its comparison with measurements on such contacts. Against 47 published barriers of cleanly laid contacts on III–V crystals, nearly all pure metals and two on an antimony-covered face, it was 0.30 eV off (root mean square), and 0.19 eV too low on average. The difference between two contacts on one crystal was 0.22 eV off, which is worse than the 0.17 eV of predicting none, though the difference between two semiconductors under one metal did beat that. These compounds, the ordered alloys and interface energies are unchecked. So these values are this method's, and aren't known to be a real contact's.", "properties": {}}, "notes": ["every interface is clean and at 0 K; the search lets the outer 3 to 4 Å of each crystal mix, which for a reactive metal can take up most or all of the contact, as that may be only 11 Å thick", "the search is short and can miss the lowest arrangement, and the barriers have no image lowering or band bending", "the k-mesh is shifted to leave out the zone's centre, so states at a band's very edge aren't sampled; a negative barrier means that the Fermi level lies in the band, and its size is rough", "VASP supplied the band edges' small steps from the k-mesh to the true extrema, and the spin–orbit shift", "the two mixed elements' chemical potentials differ as the energies of formation of AlSb and GaSb do, or as nearly as the contact allows", "AlGaSb₂ is an ordered crystal, which stands for the alloy with equal parts", "a parent compound's calculated gap is 0.2 to 0.4 eV too narrow, so this crystal's is probably narrower than the real alloy's"], "caution": "Some of these results are doubtful; see the notes after them.", "electron_barrier_eV": 0.52, "hole_barrier_eV": 0.33, "hse06_band_gap_eV": 0.85, "interface_energy_J_per_m2": -0.02, "interface_energy_with_no_reservoir_J_per_m2": 0.22, "values_are": "means over the cells", "cells_without_a_result": 0, "barrier_standard_error_eV": 0.14, "barrier_standard_error_is": "from the 0.14 eV by which such a contact's cells usually scatter", "chemical_potentials_against_the_elements_eV": {"Al": -0.3, "Ga": -0.23, "Sb": -0.23, "Pd": -0.19, "B": -0.47}, "cells": [{"contact_face": "(110)", "contact_strains_percent": [6.6, -5.1], "area_angstrom2": 114.0, "formula": "Al30B37Ga25Pd102Sb48", "electron_barrier_eV": 0.52, "hole_barrier_eV": 0.33, "interface_energy_J_per_m2": -0.02, "k_mesh": [4, 2, 1], "largest_force_eV_per_angstrom": 0.053, "relaxation_settled": true, "thickest_mixed_layer_angstrom": 2.9, "contact_atoms": 139, "contact_atoms_over_3.6_angstrom_from_the_semiconductors": 83, "structure_from_the_learned_potential": {"lattice_angstrom": [[8.716, 0.0, 0.0], [0.0, 13.075, 0.0], [-0.878, 1.682, 40.695]], "species": ["Pd", "Pd", "B", "B", "Pd", "B", "Pd", "Pd", "Pd", "B", "B", "Pd", "Pd", "B", "B", "Pd", "Pd", "B", "Pd", "Pd", "Pd", "Pd", "Pd", "Pd", "Pd", "Al", "Ga", "Pd", "Al", "Pd", "Pd", "Pd", "Pd", "Al", "Al", "Pd", "Al", "Pd", "Al", "Sb", "Sb", "Sb", "Sb", "Sb", "Sb", "Ga", "Ga", "Ga", "Ga", "Ga", "Ga", "Sb", "Sb", "Sb", "Sb", "Sb", "Sb", "Al", "Al", "Al", "Al", "Al", "Al", "Sb", "Sb", "Sb", "Sb", "Sb", "Sb", "Ga", "Ga", "Ga", "Ga", "Ga", "Ga", "Sb", "Sb", "Sb", "Sb", "Sb", "Sb", "Al", "Al", "Al", "Al", "Al", "Al", "Sb", "Sb", "Sb", "Sb", "Sb", "Sb", "Ga", "Ga", "Ga", "Ga", "Ga", "Ga", "Sb", "Sb", "Sb", "Sb", "Sb", "Sb", "Al", "Al", "Al", "Al", "Al", "Al", "Sb", "Sb", "Sb", "Sb", "Sb", "Sb", "Ga", "Ga", "Ga", "Ga", "Ga", "Ga", "Sb", "Sb", "Sb", "Sb", "Pd", "Sb", "Pd", "Pd", "Al", "Pd", "Pd", "Sb", "Al", "Al", "Pd", "Pd", "Al", "Pd", "Pd", "Pd", "B", "Pd", "Pd", "B", "Al", "Al", "Pd", "Pd", "Pd", "Pd", "Pd", "B", "B", "Pd", "B", "Pd", "B", "Pd", "B", "Pd", "Pd", "Pd", "Pd", "B", "Pd", "Pd", "Pd", "Pd", "Pd", "Pd", "B", "B", "B", "Pd", "Pd", "Pd", "Pd", "Pd", "Pd", "B", "B", "B", "Pd", "Pd", "Pd", "Pd", "Pd", "Pd", "Pd", "Pd", "Pd", "B", "B", "B", "Pd", "Pd", "Pd", "Pd", "Pd", "Pd", "B", "B", "B", "Pd", "Pd", "Pd", "Pd", "Pd", "Pd", "Pd", "Pd", "Pd", "B", "B", "B", "Pd", "Pd", "Pd", "Pd", "Pd", "Pd", "B", "B", "B", "Pd", "Pd", "Pd", "Pd", "Pd", "Pd", "Pd", "Pd", "Pd", "B", "B", "B", "Pd", "Pd", "Pd"], "cartesian_positions_angstrom": [[7.452, 1.599, -14.676], [2.005, 10.502, -14.164], [5.318, 2.01, -14.607], [2.2, 6.344, -14.516], [4.336, 5.868, -14.574], [7.33, 10.651, -14.332], [2.413, 0.422, -14.51], [5.286, 9.651, -14.239], [8.302, 5.127, -14.146], [8.486, 7.673, -13.716], [6.214, 5.198, -13.789], [6.496, 7.236, -13.626], [0.97, 2.682, -13.528], [0.323, 0.6, -13.51], [4.601, 0.625, -13.515], [6.629, 12.281, -13.29], [3.777, 11.946, -12.689], [3.582, 9.678, -12.921], [3.742, 2.673, -13.391], [1.692, 7.994, -13.176], [7.936, 9.574, -12.595], [2.139, 5.272, -12.676], [6.416, 3.427, -12.738], [0.705, 12.031, -12.228], [4.195, 7.749, -12.143], [2.354, 0.849, -11.989], [4.261, 4.509, -11.723], [8.533, 6.718, -11.766], [8.678, 4.157, -11.731], [8.107, 1.313, -11.65], [5.186, 0.976, -11.506], [5.46, 10.226, -11.441], [2.418, 9.872, -11.157], [6.461, 8.012, -11.098], [7.02, 12.118, -10.915], [2.179, 3.001, -10.857], [2.133, 7.087, -10.795], [6.354, 5.421, -10.746], [6.464, 2.863, -10.302], [0.358, 10.911, -9.515], [4.141, 10.786, -9.307], [4.12, 2.132, -9.202], [0.202, 2.225, -9.202], [4.352, 6.544, -9.262], [8.608, 6.591, -9.138], [0.073, -0.074, -7.749], [8.718, 4.389, -7.652], [8.694, 8.86, -7.733], [4.313, -0.082, -7.725], [4.349, 4.353, -7.688], [4.372, 8.72, -7.675], [6.537, 13.075, -6.152], [6.537, 4.358, -6.152], [6.537, 8.716, -6.152], [2.179, 0.0, -6.152], [2.179, 4.358, -6.152], [2.179, 8.716, -6.152], [6.537, 10.896, -4.608], [6.537, 2.179, -4.608], [6.537, 6.537, -4.608], [2.179, 10.896, -4.608], [2.179, 2.179, -4.608], [2.179, 6.537, -4.608], [0.0, 10.896, -3.064], [8.716, 2.179, -3.064], [8.716, 6.537, -3.064], [4.358, 10.896, -3.064], [4.358, 2.179, -3.064], [4.358, 6.537, -3.064], [0.0, 0.0, -1.532], [8.716, 4.358, -1.532], [8.716, 8.716, -1.532], [4.358, 0.0, -1.532], [4.358, 4.358, -1.532], [4.358, 8.716, -1.532], [6.537, 13.075, 0.0], [6.537, 4.358, 0.0], [6.537, 8.716, 0.0], [2.179, 0.0, 0.0], [2.179, 4.358, 0.0], [2.179, 8.716, 0.0], [6.537, 10.896, 1.544], [6.537, 2.179, 1.544], [6.537, 6.537, 1.544], [2.179, 10.896, 1.544], [2.179, 2.179, 1.544], [2.179, 6.537, 1.544], [0.0, 10.896, 3.088], [8.716, 2.179, 3.088], [8.716, 6.537, 3.088], [4.358, 10.896, 3.088], [4.358, 2.179, 3.088], [4.358, 6.537, 3.088], [0.0, 0.0, 4.62], [8.716, 4.358, 4.62], [8.716, 8.716, 4.62], [4.358, 0.0, 4.62], [4.358, 4.358, 4.62], [4.358, 8.716, 4.62], [6.537, 13.075, 6.152], [6.537, 4.358, 6.152], [6.537, 8.716, 6.152], [2.179, 0.0, 6.152], [2.179, 4.358, 6.152], [2.179, 8.716, 6.152], [6.502, 10.909, 7.715], [6.548, 2.174, 7.684], [6.554, 6.525, 7.651], [2.198, 10.872, 7.769], [2.22, 2.18, 7.68], [2.099, 6.556, 7.642], [4.315, 6.655, 9.054], [0.036, 2.18, 9.216], [-0.028, 6.522, 9.244], [4.384, 2.1, 9.263], [8.663, 10.748, 9.285], [4.389, 10.87, 9.383], [4.409, 4.463, 10.454], [8.687, 13.008, 10.641], [0.187, 4.346, 10.79], [4.749, 8.582, 10.891], [8.291, 8.577, 10.967], [4.254, 13.055, 10.983], [2.208, 8.726, 11.95], [6.432, 5.27, 12.206], [6.638, 0.484, 12.298], [2.837, 3.945, 12.563], [6.35, 7.932, 12.677], [1.811, 0.24, 12.639], [0.251, 4.517, 13.253], [2.175, 10.882, 13.427], [7.238, 2.833, 13.417], [8.57, 9.36, 13.478], [4.342, 12.654, 13.601], [6.045, 10.456, 13.637], [0.461, 6.968, 13.736], [4.551, 6.702, 14.165], [5.05, 4.04, 14.286], [8.122, 12.157, 14.282], [3.624, 1.847, 14.39], [2.6, 8.364, 14.548], [2.419, 5.619, 14.607], [0.998, 2.067, 14.567], [7.218, 8.362, 14.82], [6.909, 6.252, 14.959], [6.101, 1.431, 14.973], [1.054, 4.032, 15.302], [3.652, 10.714, 15.462], [0.906, 10.375, 15.511], [2.048, 12.742, 15.552], [5.269, 8.706, 15.647], [7.755, 3.712, 15.797], [0.086, 7.83, 16.159], [5.868, 12.062, 16.182], [5.051, 2.858, 16.16], [2.118, 7.124, 16.219], [2.839, 3.39, 16.339], [7.992, 11.847, 16.346], [7.358, 9.877, 16.902], [1.727, 1.418, 16.773], [4.085, 1.023, 16.844], [7.402, 5.531, 16.929], [8.346, 0.716, 16.696], [1.022, 5.403, 16.936], [5.298, 4.75, 16.992], [2.293, 9.087, 17.173], [5.254, 10.265, 17.303], [3.525, 6.695, 17.643], [6.342, 2.322, 17.822], [0.676, 11.34, 17.893], [6.507, 7.216, 17.815], [0.704, 2.871, 18.009], [3.618, 11.525, 17.893], [0.303, 9.266, 18.28], [3.186, 4.766, 18.203], [5.897, 0.321, 18.009], [4.595, 9.04, 18.805], [7.628, 4.813, 18.852], [2.024, 0.584, 18.716], [0.681, 7.275, 18.896], [3.698, 2.894, 18.902], [6.319, 11.47, 18.847], [5.343, 7.28, 19.651], [7.958, 2.839, 19.58], [2.2, 11.715, 19.594], [7.464, 9.103, 19.719], [1.766, 4.809, 19.747], [4.699, 0.463, 19.753], [1.928, 9.674, 19.798], [4.881, 5.262, 19.757], [7.766, 0.741, 19.511], [0.053, 11.47, 20.628], [3.094, 7.259, 20.473], [6.086, 2.848, 20.594], [6.438, 10.585, 20.811], [0.498, 6.229, 20.742], [3.201, 1.733, 20.62], [7.024, 6.592, 20.897], [1.039, 2.166, 20.786], [4.186, 10.982, 20.817], [5.348, 8.593, 21.478], [8.278, 4.273, 21.49], [2.35, -0.153, 21.36], [6.086, 4.696, 21.605], [-0.048, 0.278, 21.466], [3.212, 9.034, 21.531], [3.372, 3.548, 21.669], [6.446, 12.467, 21.671], [0.449, 8.049, 21.818], [1.715, 5.666, 22.48], [4.553, 1.211, 22.476], [7.337, 10.02, 22.726], [4.676, 6.002, 22.502], [7.723, 1.716, 22.685], [1.915, 10.43, 22.475], [7.154, 7.92, 22.732], [1.37, 3.607, 22.576], [4.175, 12.258, 22.585], [2.949, 8.018, 23.408], [5.768, 3.581, 23.389], [0.178, 12.391, 23.449], [7.467, 5.977, 23.554], [1.874, 1.713, 23.356], [4.57, 10.354, 23.49], [3.253, 6.093, 24.18], [6.198, 1.622, 24.129], [0.433, 10.334, 23.904], [5.788, 8.092, 24.414], [0.113, 3.632, 24.345], [2.947, 12.464, 24.341], [-0.038, 8.433, 24.596], [2.965, 4.053, 24.444], [5.818, -0.437, 24.354], [7.584, 10.765, 25.462], [1.279, 6.123, 25.235], [4.277, 1.748, 25.209], [4.305, 9.444, 25.343], [7.765, 5.073, 25.408], [1.198, 0.47, 24.91], [5.112, 5.537, 25.276], [7.85, 0.893, 25.556], [2.211, 9.902, 25.294]]}, "structure_relaxed_in_r2scan": {"lattice_angstrom": [[8.716, 0.0, 0.0], [0.0, 13.075, 0.0], [-0.857, 1.716, 40.713]], "species": ["Pd", "Pd", "B", "B", "Pd", "B", "Pd", "Pd", "Pd", "B", "B", "Pd", "Pd", "B", "B", "Pd", "Pd", "B", "Pd", "Pd", "Pd", "Pd", "Pd", "Pd", "Pd", "Al", "Ga", "Pd", "Al", "Pd", "Pd", "Pd", "Pd", "Al", "Al", "Pd", "Al", "Pd", "Al", "Sb", "Sb", "Sb", "Sb", "Sb", "Sb", "Ga", "Ga", "Ga", "Ga", "Ga", "Ga", "Sb", "Sb", "Sb", "Sb", "Sb", "Sb", "Al", "Al", "Al", "Al", "Al", "Al", "Sb", "Sb", "Sb", "Sb", "Sb", "Sb", "Ga", "Ga", "Ga", "Ga", "Ga", "Ga", "Sb", "Sb", "Sb", "Sb", "Sb", "Sb", "Al", "Al", "Al", "Al", "Al", "Al", "Sb", "Sb", "Sb", "Sb", "Sb", "Sb", "Ga", "Ga", "Ga", "Ga", "Ga", "Ga", "Sb", "Sb", "Sb", "Sb", "Sb", "Sb", "Al", "Al", "Al", "Al", "Al", "Al", "Sb", "Sb", "Sb", "Sb", "Sb", "Sb", "Ga", "Ga", "Ga", "Ga", "Ga", "Ga", "Sb", "Sb", "Sb", "Sb", "Pd", "Sb", "Pd", "Pd", "Al", "Pd", "Pd", "Sb", "Al", "Al", "Pd", "Pd", "Al", "Pd", "Pd", "Pd", "B", "Pd", "Pd", "B", "Al", "Al", "Pd", "Pd", "Pd", "Pd", "Pd", "B", "B", "Pd", "B", "Pd", "B", "Pd", "B", "Pd", "Pd", "Pd", "Pd", "B", "Pd", "Pd", "Pd", "Pd", "Pd", "Pd", "B", "B", "B", "Pd", "Pd", "Pd", "Pd", "Pd", "Pd", "B", "B", "B", "Pd", "Pd", "Pd", "Pd", "Pd", "Pd", "Pd", "Pd", "Pd", "B", "B", "B", "Pd", "Pd", "Pd", "Pd", "Pd", "Pd", "B", "B", "B", "Pd", "Pd", "Pd", "Pd", "Pd", "Pd", "Pd", "Pd", "Pd", "B", "B", "B", "Pd", "Pd", "Pd", "Pd", "Pd", "Pd", "B", "B", "B", "Pd", "Pd", "Pd", "Pd", "Pd", "Pd", "Pd", "Pd", "Pd", "B", "B", "B", "Pd", "Pd", "Pd"], "cartesian_positions_angstrom": [[7.422, 1.622, -14.7], [1.977, 10.503, -14.181], [5.28, 2.014, -14.63], [2.145, 6.366, -14.528], [4.315, 5.925, -14.562], [7.333, 10.626, -14.362], [2.335, 0.432, -14.501], [5.204, 9.617, -14.229], [8.306, 5.14, -14.174], [8.531, 7.776, -13.629], [6.225, 5.232, -13.86], [6.526, 7.277, -13.664], [0.928, 2.685, -13.55], [0.268, 0.605, -13.496], [4.816, 0.618, -13.486], [6.624, 12.27, -13.29], [3.808, 11.989, -12.788], [3.497, 9.545, -12.96], [3.731, 2.614, -13.32], [1.761, 7.997, -13.08], [7.947, 9.62, -12.616], [2.126, 5.238, -12.722], [6.409, 3.467, -12.77], [0.72, 12.052, -12.223], [4.241, 7.669, -12.055], [2.387, 0.816, -11.972], [4.293, 4.611, -11.81], [8.513, 6.732, -11.769], [8.67, 4.174, -11.738], [8.111, 1.329, -11.645], [5.262, 0.941, -11.469], [5.433, 10.246, -11.441], [2.499, 9.972, -11.159], [6.49, 8.07, -11.103], [7.047, 12.057, -10.914], [2.133, 2.98, -10.889], [2.123, 6.895, -10.779], [6.34, 5.471, -10.697], [6.456, 2.907, -10.317], [0.456, 10.958, -9.51], [4.196, 10.803, -9.259], [4.082, 2.097, -9.243], [0.176, 2.235, -9.192], [4.314, 6.552, -9.241], [8.574, 6.59, -9.121], [0.072, -0.067, -7.746], [8.716, 4.392, -7.644], [8.694, 8.888, -7.754], [4.321, -0.068, -7.706], [4.352, 4.338, -7.717], [4.369, 8.717, -7.658], [6.537, 13.075, -6.152], [6.537, 4.358, -6.152], [6.537, 8.716, -6.152], [2.179, 0.0, -6.152], [2.179, 4.358, -6.152], [2.179, 8.716, -6.152], [6.537, 10.896, -4.608], [6.537, 2.179, -4.608], [6.537, 6.537, -4.608], [2.179, 10.896, -4.608], [2.179, 2.179, -4.608], [2.179, 6.537, -4.608], [0.0, 10.896, -3.064], [8.716, 2.179, -3.064], [8.716, 6.537, -3.064], [4.358, 10.896, -3.064], [4.358, 2.179, -3.064], [4.358, 6.537, -3.064], [0.0, 0.0, -1.532], [8.716, 4.358, -1.532], [8.716, 8.716, -1.532], [4.358, 0.0, -1.532], [4.358, 4.358, -1.532], [4.358, 8.716, -1.532], [6.537, 13.075, 0.0], [6.537, 4.358, 0.0], [6.537, 8.716, 0.0], [2.179, 0.0, 0.0], [2.179, 4.358, 0.0], [2.179, 8.716, 0.0], [6.537, 10.896, 1.544], [6.537, 2.179, 1.544], [6.537, 6.537, 1.544], [2.179, 10.896, 1.544], [2.179, 2.179, 1.544], [2.179, 6.537, 1.544], [0.0, 10.896, 3.088], [8.716, 2.179, 3.088], [8.716, 6.537, 3.088], [4.358, 10.896, 3.088], [4.358, 2.179, 3.088], [4.358, 6.537, 3.088], [0.0, 0.0, 4.62], [8.716, 4.358, 4.62], [8.716, 8.716, 4.62], [4.358, 0.0, 4.62], [4.358, 4.358, 4.62], [4.358, 8.716, 4.62], [6.537, 13.075, 6.152], [6.537, 4.358, 6.152], [6.537, 8.716, 6.152], [2.179, 0.0, 6.152], [2.179, 4.358, 6.152], [2.179, 8.716, 6.152], [6.505, 10.917, 7.731], [6.552, 2.169, 7.7], [6.591, 6.522, 7.656], [2.194, 10.874, 7.786], [2.234, 2.181, 7.7], [2.152, 6.552, 7.644], [4.367, 6.687, 9.063], [0.039, 2.19, 9.23], [0.031, 6.548, 9.236], [4.401, 2.102, 9.303], [8.663, 10.751, 9.32], [4.387, 10.874, 9.395], [4.41, 4.49, 10.459], [8.669, 13.017, 10.685], [0.217, 4.374, 10.762], [4.754, 8.609, 10.923], [8.278, 8.574, 10.97], [4.235, 13.043, 11.03], [2.235, 8.725, 11.938], [6.466, 5.194, 12.2], [6.635, 0.548, 12.339], [2.871, 3.93, 12.537], [6.407, 7.823, 12.616], [1.774, 0.281, 12.694], [0.307, 4.448, 13.233], [2.187, 10.897, 13.408], [7.223, 2.852, 13.484], [8.564, 9.294, 13.506], [4.37, 12.661, 13.595], [6.032, 10.406, 13.549], [0.422, 6.905, 13.656], [4.458, 6.86, 13.961], [5.006, 3.999, 14.293], [8.15, 12.142, 14.249], [3.616, 1.809, 14.432], [2.544, 8.387, 14.566], [2.426, 5.626, 14.602], [0.861, 1.992, 14.721], [7.159, 8.333, 14.794], [6.722, 6.248, 14.937], [6.139, 1.41, 15.043], [1.093, 4.02, 15.297], [3.657, 10.678, 15.43], [0.925, 10.348, 15.477], [2.128, 12.768, 15.564], [5.265, 8.709, 15.67], [7.772, 3.84, 15.79], [0.034, 7.662, 16.072], [5.878, 11.965, 16.156], [5.044, 2.848, 16.19], [2.158, 7.11, 16.213], [2.824, 3.278, 16.363], [7.98, 11.698, 16.268], [7.406, 9.777, 16.978], [1.578, 1.334, 16.8], [4.204, 0.987, 16.925], [7.387, 5.61, 16.906], [8.22, 0.54, 16.842], [1.157, 5.364, 16.998], [5.246, 4.732, 17.035], [2.204, 9.024, 17.207], [5.278, 10.224, 17.296], [3.56, 6.726, 17.662], [6.419, 2.392, 17.815], [0.742, 11.332, 17.83], [6.469, 7.218, 17.848], [0.622, 2.811, 17.98], [3.609, 11.491, 17.855], [0.315, 9.274, 18.356], [3.148, 4.774, 18.167], [6.056, 0.355, 18.033], [4.574, 9.052, 18.811], [7.644, 4.837, 18.816], [2.052, 0.576, 18.696], [0.613, 7.241, 18.897], [3.72, 2.908, 18.926], [6.307, 11.464, 18.848], [5.293, 7.29, 19.653], [7.952, 2.88, 19.626], [2.216, 11.708, 19.577], [7.482, 9.134, 19.794], [1.765, 4.797, 19.756], [4.721, 0.467, 19.739], [1.884, 9.666, 19.825], [4.817, 5.287, 19.786], [7.652, 0.803, 19.682], [0.074, 11.551, 20.56], [3.042, 7.259, 20.483], [6.028, 2.925, 20.577], [6.335, 10.568, 20.812], [0.499, 6.219, 20.738], [3.266, 1.765, 20.65], [6.995, 6.607, 20.874], [1.074, 2.206, 20.756], [4.14, 10.986, 20.795], [5.304, 8.608, 21.484], [8.263, 4.294, 21.473], [2.361, -0.124, 21.352], [6.064, 4.735, 21.623], [0.081, 0.297, 21.512], [3.158, 9.026, 21.552], [3.368, 3.572, 21.724], [6.379, 12.39, 21.748], [0.482, 8.005, 21.811], [1.729, 5.652, 22.498], [4.577, 1.23, 22.454], [7.423, 9.999, 22.644], [4.668, 6.06, 22.523], [7.663, 1.717, 22.595], [1.918, 10.466, 22.494], [7.121, 7.923, 22.714], [1.337, 3.598, 22.559], [4.138, 12.277, 22.584], [2.945, 8.056, 23.439], [5.73, 3.621, 23.39], [0.162, 12.424, 23.467], [7.475, 5.997, 23.53], [1.867, 1.715, 23.351], [4.615, 10.404, 23.485], [3.233, 6.104, 24.189], [6.241, 1.687, 24.148], [0.436, 10.355, 23.931], [5.796, 8.123, 24.415], [0.093, 3.637, 24.295], [2.946, 12.476, 24.351], [-0.037, 8.414, 24.546], [2.939, 4.056, 24.497], [5.793, -0.374, 24.414], [7.537, 10.732, 25.419], [1.283, 6.155, 25.234], [4.272, 1.782, 25.188], [4.278, 9.477, 25.313], [7.844, 5.127, 25.388], [1.207, 0.497, 24.929], [5.083, 5.587, 25.272], [7.837, 0.946, 25.543], [2.137, 9.939, 25.279]]}}], "notes_on_the_results": {"notes": ["in its cell the two crystals have mixed, so the interface isn't abrupt: the barrier there is that of the mixed layer found, and not of the contact's own crystal and face, and the interface energy includes the heat of that reaction, as far as this thin cell and short search let it go", "the search could add or remove atoms at the chemical potentials given, as if from a reservoir, and the interface energy includes what that gained; had the two crystals been their only source, with pure elements left over or the alloy's proportions shifted, the same cells would give 0.22 J/m², or less if those elements reacted in turn", "along (001) this ordered alloy is a stack of pure planes, and the search tried only three of each face's four endings, so which parent compound's layer meets the contact, and a surplus of up to a plane, may come from that limit or from only a slight preference"]}, "run_times": ["structure search with the learned potential PET-MAD (242 atoms): 1,435 s on 16 vCPUs (AMD EPYC).", "r²SCAN relaxation in our DFT code (242 atoms): 506 s on 60 vCPUs (Intel Xeon).", "r²SCAN single point in our DFT code (242 atoms): 643 s on 60 vCPUs (AMD EPYC)."]}